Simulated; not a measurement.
{"formula": "K2UZr2Se6", "space_group": "C2/m", "property": "relaxed structure and formation energy", "method": {"name": "r²SCAN+rVV10", "program": "dft", "known_error": "On compounds of Pa to Cm in our tests, with or without rVV10, it missed over 50 measured formation enthalpies by 0.07 to 0.08 eV per atom and 147 volumes by 2.2% on average. Its competing phases and elements may have used any of our builds. Put on one zero, their energies agreed within 0.13 meV per atom in nine of ten, but about one magnetic run in fifty ended in another state."}, "notes": ["A learned potential took the relaxation's first steps, and DFT finished it. No distortion of lower symmetry was looked for, except any that an order of spins or orbitals brings, so the crystal may be unstable against one.", "The values with spin–orbit coupling rest on a further run, with no atom moved and the spins started along c. All the others leave it out. With Pa to Cm we haven't tested the coupling's effect on the formation energy against measurement, and it can differ much between functionals and between programs.", "The hull is built from a list of measured and predicted phases of these elements, in the same method. Most of those were relaxed by a learned potential and then loosely by DFT, which in a few left the potential's cell as it was.", "In our tests the cohesive energies of 22 transition metals missed by 0.4 eV per atom on average, and a compound carries its elements' errors in proportion.", "In our tests the cohesive energies of Th to Cm missed by up to 1 eV per atom.", "The states at the Fermi level are averaged over about 0.1 eV.", "A label such as Se1 counts that element's sites, in the structure's order.", "The formation energy is relative to bcc K, α-U, ω-Zr (lower in r²SCAN+rVV10 than its usual form) and trigonal Se.", "Our list of phases has no other structure of this formula, so none was compared.", "A partly filled 5f shell has several states in r²SCAN, and a calculation can end in one that is up to 0.1 eV per atom above the lowest, with another gap and another ranking of the magnetic orders. In our tests, r²SCAN's volumes for metals with moments on uranium ran from 4% too small to 7% too large.", "The moments on uranium are the spins alone, without the orbital moment, which opposes the spin and is usually as large or larger. The real moments on uranium, and their order, may be quite different, and in many such metals they vanish.", "Uranium has no stable isotope, so this crystal is radioactive.", "DFT can miss strong correlation in the 5f bands of uranium, so the real states at the Fermi level may be quite different.", "r²SCAN+rVV10 can give a metal moments that are too large, or that the real one lacks, and can choose the wrong order."], "caution": "Some of these results are doubtful; see the notes after them.", "structure": {"cell": {"a": 6.809, "b": 11.904, "c": 8.105, "beta": 105.87}, "sites": [["K", "4g", 0, 0.1621, 0], ["U", "2c", 0, 0, 0.5], ["Zr", "4h", 0, 0.3329, 0.5], ["Se", "4i", 0.2882, 0, 0.2945], ["Se", "8j", 0.2416, 0.1747, 0.7046]], "relaxed_in": "r²SCAN+rVV10", "before_relaxation": {"source": "a calculated one from the Alexandria database", "space_group": "C2/m", "cell": {"a": 6.825, "b": 11.895, "c": 8.292, "beta": 105.83}, "sites": [["K", "4g", 0, 0.1642, 0], ["U", "2c", 0, 0, 0.5], ["Zr", "4h", 0, 0.3328, 0.5], ["Se", "4i", 0.2806, 0, 0.2986], ["Se", "8j", 0.239, 0.1715, 0.7015]]}}, "values": {"formation_energy_eV_per_atom": -1.607, "energy_above_hull_meV_per_atom": 27, "cohesive_energy_eV_per_atom": 4.88, "band_gap_eV": 0.0, "states_at_fermi_level_per_eV_per_atom": 0.35, "unenhanced_sommerfeld_coefficient_mJ_per_K2_per_mol_of_atoms": 0.83, "density_g_per_cm3": 5.11, "volume_Å3_per_atom": 28.72, "magnetic_order": "antiferromagnetic", "kind_of_order_is_decided_in_this_method": false, "net_moment_μB_per_formula_unit": 0.0, "formation_energy_with_spin_orbit_eV_per_atom": -1.601, "band_gap_with_spin_orbit_eV": 0.0, "states_at_fermi_level_with_spin_orbit_per_eV_per_atom": 0.36, "dimensions_of_bonding": 3, "is_polar": false, "nearest_neighbours_Å": {"Zr–Se": 2.73, "U–Se": 2.88, "K–Se": 3.21}, "neighbours": {"K": "6 Se (2 at 3.21, 2 at 3.26 and 2 at 3.27 Å)", "U": "6 Se (4 at 2.88 and 2 at 2.90 Å) [USe₆ octahedron]", "Zr": "6 Se (2 at 2.73 and 4 at 2.74 Å) [ZrSe₆ octahedron, angles 87 to 94°]", "Se1": "2 Zr at 2.74 Å, 1 U at 2.90 Å and 2 K at 3.27 Å", "Se2": "2 Zr at 2.73 and 2.74 Å, 1 U at 2.88 Å and 2 K at 3.21 and 3.26 Å"}, "shortest_distances_of_other_pairs_Å": {"K–K": 3.86, "Zr–Zr": 3.94, "U–Zr": 3.94}, "lowest_mixture_of_other_formulas": [{"formula": "KZr2Se4", "space_group": "P2_1/m", "share_of_atoms": 0.636, "formation_energy_eV_per_atom": -1.635, "structure_is_from": "our own calculations"}, {"formula": "KUSe2", "space_group": "R-3m", "share_of_atoms": 0.364, "formation_energy_eV_per_atom": -1.63, "structure_is_from": "Alexandria"}], "energy_above_that_mixture_meV_per_atom": 27}, "notes_on_the_results": {"notes": ["Through its 6 Se, U shares edges with 6 Zr. Through its 6 Se, Zr shares edges with 3 U and 3 Zr. That count leaves out K.", "The magnetic order is undecided, since the lowest states are too close to rank with confidence."]}, "run_times": {"relaxation_and_ground_state": ["The learned potential PET-OMat, first guess at the structure, which DFT may not use (11 atoms): 11 s on 4 vCPUs (Intel Xeon).", "r²SCAN+rVV10 single point (11 atoms, 30 k-points, spin-polarised): 2.1 min on 4 vCPUs (Intel Xeon).", "r²SCAN+rVV10 single point, 9 runs (spin-polarised): from 36 s (11 atoms, 180 k-points, light settings) to 2.5 min (22 atoms, 180 k-points) on 16 vCPUs, summing to 12 min.", "r²SCAN+rVV10 relaxation (11 atoms, 120 k-points, spin-polarised, 7 steps): 4.0 min on 16 vCPUs (Intel Xeon).", "r²SCAN+rVV10 single point, 4 runs (light settings): from 11 s (11 atoms, 180 k-points) to 1.7 min (44 atoms, 48 k-points, spin-polarised) on 16 vCPUs (Intel Xeon), summing to 4.3 min.", "r²SCAN+rVV10 single point with band energies (22 atoms, 180 k-points, bands at 129 k-points, spin-polarised): 8.7 min on 16 vCPUs (Intel Xeon).", "r²SCAN+rVV10 single point with density of states (22 atoms, 45 k-points, 360-point k-mesh for the density of states, spin-polarised): 4.1 min on 16 vCPUs (Intel Xeon).", "r²SCAN+rVV10+SOC single point with density of states (22 atoms, 45 k-points, 360-point k-mesh for the density of states): 40 min on 16 vCPUs (Intel Xeon).", "Together these used 20 vCPU-hours."]}}